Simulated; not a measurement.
{"material": "Al(111) on Hf-ended SrHfO₃(101) (orthorhombic perovskite structure)", "family": "metal films on ceramics with which they would react", "design": {"metal": "Al(111)", "substrate": "SrHfO3(101):Hf"}, "interface": "Al(111) on Hf-ended SrHfO₃(101) (orthorhombic perovskite structure)", "metal_structure": "fcc", "model": "A clean film on a clean face, at 0 K. It is strained to a common cell with at least six of its atoms to a layer, and never to a smaller one or a multiple of that, even where the two lattices match, so it usually meets the face at many different sites. The work of adhesion is the work to part them, or twice the metal's surface energy if that is less. The contact angle follows from it by the Young–Dupré equation.", "method": "r²SCAN+rVV10 with PAW at 450 eV, in the DFT code. The learned potential PET-MAD searched for the face's reconstruction and the film's placing, and DFT relaxed the lowest that it found, with the ceramic's lower half held and the film's outer layers rigid. There is no dipole correction. Each material's crystal and surface energy, and an insulator's band edges, were calculated once beforehand, and aren't among this design's timed runs.", "check_against_measurements": {"summary": "This method failed its check. On 45 pairs that would react, changes in the work of adhesion were 1.3 J/m² from those of liquid drops, mostly read at second hand, where 0.45 was allowed and predicting none gives 0.94. Under half of the large changes had the right sign. The drops' works were divided by 0.78, for temperature. A real drop lies on the products of its reaction, while this film lies on the unreacted crystal. The angle was not scored, and the height and any barrier are unchecked.", "properties": {}}, "warnings": ["This face's ending names its highest atoms, or an ionic crystal's highest cation, which needn't make up its whole outer plane.", "To fit the cell, the film is strained by over 7% in one direction, far more than a thick film would hold. The work to part is that strained film's, while the metal's surface energy, which sets the contact angle and caps the work of adhesion, is the unstrained one."], "work_of_adhesion_J_per_m2": 1.25, "work_to_part_J_per_m2": 1.25, "work_to_part_before_sides_relax_J_per_m2": 1.96, "work_to_part_by_PET_MAD_J_per_m2": 0.91, "given_back_as_sides_relax_J_per_m2": {"film": 0.2, "ceramic": 0.51}, "contact_angle_degrees": 78, "metal_surface_energy_J_per_m2": 1.03, "ceramic_surface_energy_mean_of_both_faces_J_per_m2": 1.5, "first_layer_above_highest_ceramic_atom_angstrom": 2.34, "first_layer_to_nearest_ceramic_atom": {"Al–O": {"least_angstrom": 1.82, "mean_angstrom": 3.02, "film_atoms": 20, "film_atoms_near_the_least": 6, "near_means_within_angstrom": 0.35}, "Al–Hf": {"least_angstrom": 3.01, "mean_angstrom": 3.32, "film_atoms": 20, "film_atoms_near_the_least": 14, "near_means_within_angstrom": 0.35}, "Al–Sr": {"least_angstrom": 4.13, "mean_angstrom": 5.08, "film_atoms": 20, "film_atoms_near_the_least": 5, "near_means_within_angstrom": 0.35}}, "in_the_top_angstrom_of_a_cell_of_the_bare_face": "8 O and 4 Hf", "area_angstrom2": 132.8, "film_principal_strains": [0.0538, -0.0859], "angle_as_laid_between_film_shortest_in_plane_bond_and_face_shortest_repeat_degrees": 8.1, "k_mesh": [2, 2, 1], "electron_barrier_with_HSE06_edges_eV": 1.84, "ceramic_HSE06_gap_on_its_mesh_eV": 5.88, "barrier_range_over_the_middle_atoms_eV": 0.23, "barrier_definition": "The bulk's HSE06 conduction edge, lined up on the electrostatic potential at the slab's middle atoms, less the slab's r²SCAN+rVV10 Fermi level. The range is the span of those atoms' line-ups. That span is between single sites of a thin, relaxed slab, and isn't the mean's error. In 173 test designs the innermost atoms alone moved the mean by at most about 0.25 eV.", "bulk_HSE06_and_r2SCAN_edges_seconds_on_16_CPUs": 79, "crystals": ["SrHfO₃ is indexed in Pnma, with a = 5.781 Å, b = 8.139 Å, c = 5.754 Å, as DFT relaxed it. It started from the Materials Project's entry mp-3378, which PET-MAD relaxed first."], "structure_relaxed_by_PET_MAD": {"cell_angstrom": [[8.156, -8.139, 0.0], [8.156, 8.139, 0.0], [0.0, 0.0, 31.185]], "elements": ["O", "O", "O", "O", "O", "O", "O", "O", "Hf", "Hf", "Hf", "Hf", "Hf", "Hf", "Hf", "Hf", "O", "O", "O", "O", "O", "O", "O", "O", "Sr", "Sr", "Sr", "Sr", "O", "O", "O", "O", "O", "O", "O", "O", "Sr", "Sr", "Sr", "Sr", "O", "O", "O", "O", "O", "O", "O", "O", "Hf", "Hf", "Hf", "Hf", "Hf", "Hf", "Hf", "Hf", "O", "O", "O", "O", "O", "O", "O", "O", "Sr", "Sr", "Sr", "Sr", "O", "O", "O", "O", "O", "O", "O", "O", "Sr", "Sr", "Sr", "Sr", "O", "O", "O", "O", "O", "O", "O", "O", "Hf", "Hf", "Hf", "Hf", "Hf", "Hf", "Hf", "Hf", "O", "O", "O", "O", "O", "O", "O", "O", "Sr", "Sr", "Sr", "Sr", "O", "O", "O", "O", "O", "O", "O", "O", "Sr", "Sr", "Sr", "Sr", "Al", "Al", "Al", "Al", "Al", "Al", "Al", "Al", "Al", "Al", "Al", "Al", "Al", "Al", "Al", "Al", "Al", "Al", "Al", "Al", "Al", "Al", "Al", "Al", "Al", "Al", "Al", "Al", "Al", "Al", "Al", "Al", "Al", "Al", "Al", "Al", "Al", "Al", "Al", "Al", "Al", "Al", "Al", "Al", "Al", "Al", "Al", "Al", "Al", "Al", "Al", "Al", "Al", "Al", "Al", "Al", "Al", "Al", "Al", "Al", "Al", "Al", "Al", "Al", "Al", "Al", "Al", "Al", "Al", "Al", "Al", "Al", "Al", "Al", "Al", "Al", "Al", "Al", "Al", "Al"], "positions_angstrom": [[10.235, -2.051, 16.133], [10.74, 6.096, 16.051], [4.133, 3.886, 15.642], [12.259, 3.636, 16.023], [4.152, 0.308, 15.591], [12.269, 0.11, 16.058], [6.695, 2.028, 16.09], [6.382, -6.13, 16.077], [10.115, 0.034, 15.649], [2.123, 0.046, 15.643], [14.4, -0.102, 15.674], [6.13, -0.034, 15.64], [6.135, 4.097, 15.673], [6.21, -4.0, 15.662], [10.245, -4.123, 15.644], [10.16, 4.055, 15.626], [6.032, 6.078, 15.294], [5.97, -2.032, 15.338], [8.181, -0.177, 15.272], [8.236, 7.952, 15.417], [8.179, -3.979, 15.317], [8.222, 4.302, 15.335], [10.085, -6.111, 15.263], [10.076, 2.036, 15.274], [4.084, 2.052, 13.717], [12.21, 2.02, 13.822], [8.067, 2.038, 13.726], [8.09, -6.11, 13.744], [10.404, -3.687, 13.683], [10.546, 4.393, 13.694], [10.547, -0.326, 13.718], [2.229, -0.379, 13.682], [6.011, 0.396, 13.672], [14.068, 0.323, 13.732], [6.034, 3.67, 13.697], [5.86, -4.393, 13.723], [8.297, -2.057, 13.611], [8.272, 6.114, 13.592], [12.348, -2.073, 13.58], [4.17, -1.989, 13.574], [6.335, 6.101, 12.024], [6.347, -2.033, 12.028], [8.185, -4.342, 11.895], [8.217, 3.808, 11.874], [8.186, -7.876, 11.885], [8.218, 0.268, 11.874], [2.358, 2.035, 11.9], [10.566, 2.034, 11.9], [14.316, -0.01, 11.606], [6.183, -0.009, 11.608], [10.242, 0.002, 11.609], [2.066, -0.004, 11.608], [10.22, -4.067, 11.612], [10.246, 4.067, 11.601], [6.182, 4.072, 11.608], [6.156, -4.057, 11.61], [9.929, -2.031, 11.4], [9.931, 6.101, 11.396], [12.283, -0.284, 11.406], [4.123, -0.259, 11.458], [12.281, -3.816, 11.468], [4.126, -3.784, 11.387], [5.963, 2.036, 11.285], [14.103, 2.034, 11.331], [8.139, 2.034, 9.743], [8.139, -6.105, 9.743], [4.013, 2.034, 9.701], [12.169, 2.034, 9.701], [6.409, 4.384, 9.592], [6.409, -3.755, 9.592], [14.565, -0.316, 9.592], [6.409, -0.316, 9.592], [1.866, 0.301, 9.585], [10.022, 0.301, 9.585], [10.022, -4.372, 9.586], [10.022, 3.768, 9.586], [12.403, -2.035, 9.549], [4.247, -2.035, 9.549], [8.297, -2.035, 9.475], [8.297, 6.104, 9.475], [10.555, -2.035, 7.832], [2.399, -2.035, 7.832], [4.136, 3.692, 7.738], [12.292, 3.692, 7.738], [4.136, 0.376, 7.739], [12.293, 0.376, 7.739], [6.572, 2.034, 7.79], [6.572, -6.105, 7.79], [10.256, 0.021, 7.498], [2.1, 0.021, 7.498], [10.256, -4.092, 7.498], [10.256, 4.048, 7.498], [14.327, -0.013, 7.513], [6.171, -0.013, 7.513], [6.171, 4.082, 7.513], [6.171, -4.058, 7.513], [13.905, -2.035, 7.35], [5.749, -2.035, 7.35], [8.219, -0.373, 7.348], [8.219, 7.766, 7.348], [8.219, -3.698, 7.348], [8.219, 4.441, 7.348], [9.945, -6.105, 7.154], [9.945, 2.034, 7.154], [4.154, 2.034, 5.717], [12.31, 2.034, 5.717], [7.92, 2.034, 5.688], [7.92, -6.105, 5.688], [10.437, -3.724, 5.5], [10.437, 4.416, 5.5], [10.438, -0.348, 5.5], [2.281, -0.348, 5.5], [6.045, 0.331, 5.519], [14.201, 0.331, 5.519], [6.045, 3.737, 5.519], [6.045, -4.402, 5.519], [8.526, -2.035, 5.574], [8.526, 6.104, 5.574], [12.217, -2.036, 5.59], [4.061, -2.036, 5.59], [28.949, -2.63, 18.804], [26.106, 0.978, 18.68], [26.472, -2.056, 17.977], [26.922, -4.704, 18.755], [23.634, 1.97, 17.822], [24.145, -0.986, 18.654], [24.385, -3.894, 18.599], [24.907, -6.736, 18.871], [21.256, 2.631, 18.917], [21.698, -0.071, 18.749], [21.96, -2.808, 18.676], [22.669, -6.032, 17.908], [30.965, -0.592, 18.766], [19.167, 0.575, 18.735], [19.466, -1.994, 17.801], [28.415, 3.461, 17.852], [28.492, -0.068, 17.884], [25.277, 6.624, 18.911], [25.874, 3.798, 18.72], [23.292, 4.604, 18.72], [29.466, -1.048, 21.023], [26.739, 2.492, 21.018], [27.034, -0.312, 21.021], [27.432, -3.148, 21.04], [24.217, 3.267, 21.01], [24.585, 0.495, 20.97], [24.977, -2.346, 21.017], [25.38, -5.136, 21.044], [21.773, 4.208, 21.093], [22.144, 1.318, 21.127], [22.534, -1.476, 21.026], [22.913, -4.372, 20.963], [23.192, -7.134, 21.055], [19.667, 2.116, 21.116], [20.038, -0.79, 21.01], [20.487, -3.628, 20.919], [29.004, 1.695, 19.915], [17.584, 0.135, 21.103], [26.221, 5.337, 21.089], [23.751, 6.193, 21.121], [29.973, 0.408, 23.382], [27.119, 4.07, 23.382], [27.526, 1.222, 23.382], [27.934, -1.627, 23.382], [24.672, 4.884, 23.382], [25.08, 2.036, 23.382], [25.487, -0.813, 23.382], [25.895, -3.662, 23.382], [22.225, 5.698, 23.382], [22.633, 2.85, 23.382], [23.04, 0.001, 23.382], [23.448, -2.848, 23.382], [23.856, -5.697, 23.382], [20.186, 3.664, 23.382], [20.594, 0.815, 23.382], [21.001, -2.034, 23.382], [21.409, -4.883, 23.382], [18.147, 1.629, 23.382], [18.554, -1.22, 23.382], [16.108, -0.406, 23.382], [28.886, -2.848, 25.685], [26.031, 0.815, 25.685], [26.439, -2.034, 25.685], [26.847, -4.883, 25.685], [23.584, 1.629, 25.685], [23.992, -1.22, 25.685], [24.4, -4.069, 25.685], [24.808, -6.918, 25.685], [21.137, 2.443, 25.685], [21.545, -0.406, 25.685], [21.953, -3.255, 25.685], [22.361, -6.104, 25.685], [30.925, -0.813, 25.685], [19.098, 0.408, 25.685], [19.506, -2.441, 25.685], [28.07, 2.85, 25.685], [28.478, 0.001, 25.685], [25.216, 6.512, 25.685], [25.623, 3.664, 25.685], [23.176, 4.477, 25.685]]}, "structure_relaxed_by_DFT": {"cell_angstrom": [[8.156, -8.139, 0.0], [8.156, 8.139, 0.0], [0.0, 0.0, 31.185]], "elements": ["O", "O", "O", "O", "O", "O", "O", "O", "Hf", "Hf", "Hf", "Hf", "Hf", "Hf", "Hf", "Hf", "O", "O", "O", "O", "O", "O", "O", "O", "Sr", "Sr", "Sr", "Sr", "O", "O", "O", "O", "O", "O", "O", "O", "Sr", "Sr", "Sr", "Sr", "O", "O", "O", "O", "O", "O", "O", "O", "Hf", "Hf", "Hf", "Hf", "Hf", "Hf", "Hf", "Hf", "O", "O", "O", "O", "O", "O", "O", "O", "Sr", "Sr", "Sr", "Sr", "O", "O", "O", "O", "O", "O", "O", "O", "Sr", "Sr", "Sr", "Sr", "O", "O", "O", "O", "O", "O", "O", "O", "Hf", "Hf", "Hf", "Hf", "Hf", "Hf", "Hf", "Hf", "O", "O", "O", "O", "O", "O", "O", "O", "Sr", "Sr", "Sr", "Sr", "O", "O", "O", "O", "O", "O", "O", "O", "Sr", "Sr", "Sr", "Sr", "Al", "Al", "Al", "Al", "Al", "Al", "Al", "Al", "Al", "Al", "Al", "Al", "Al", "Al", "Al", "Al", "Al", "Al", "Al", "Al", "Al", "Al", "Al", "Al", "Al", "Al", "Al", "Al", "Al", "Al", "Al", "Al", "Al", "Al", "Al", "Al", "Al", "Al", "Al", "Al", "Al", "Al", "Al", "Al", "Al", "Al", "Al", "Al", "Al", "Al", "Al", "Al", "Al", "Al", "Al", "Al", "Al", "Al", "Al", "Al", "Al", "Al", "Al", "Al", "Al", "Al", "Al", "Al", "Al", "Al", "Al", "Al", "Al", "Al", "Al", "Al", "Al", "Al", "Al", "Al"], "positions_angstrom": [[10.212, -2.046, 16.107], [10.732, 6.093, 16.008], [4.14, 3.929, 15.569], [12.257, 3.649, 15.968], [4.158, 0.262, 15.524], [12.274, 0.095, 15.982], [6.678, 2.026, 16.044], [6.388, -6.136, 16.01], [10.104, 0.038, 15.606], [2.126, 0.055, 15.621], [14.424, -0.114, 15.643], [6.139, -0.032, 15.616], [6.152, 4.103, 15.654], [6.217, -3.993, 15.639], [10.252, -4.121, 15.622], [10.154, 4.058, 15.601], [6.088, 6.075, 15.228], [6.026, -2.03, 15.261], [8.184, -0.151, 15.191], [8.249, 7.975, 15.334], [8.185, -4.003, 15.266], [8.223, 4.267, 15.26], [10.124, -6.106, 15.216], [10.089, 2.037, 15.235], [4.096, 2.053, 13.705], [12.223, 2.011, 13.84], [8.065, 2.043, 13.713], [8.086, -6.117, 13.745], [10.399, -3.665, 13.661], [10.545, 4.411, 13.674], [10.55, -0.348, 13.689], [2.233, -0.39, 13.654], [6.008, 0.407, 13.643], [14.066, 0.322, 13.707], [6.029, 3.663, 13.669], [5.855, -4.394, 13.7], [8.298, -2.064, 13.606], [8.289, 6.112, 13.572], [12.361, -2.082, 13.594], [4.176, -1.977, 13.577], [6.348, 6.1, 11.997], [6.358, -2.033, 12.002], [8.187, -4.35, 11.872], [8.223, 3.806, 11.846], [8.189, -7.869, 11.858], [8.224, 0.276, 11.844], [2.366, 2.036, 11.88], [10.577, 2.033, 11.89], [14.315, -0.008, 11.609], [6.187, -0.005, 11.609], [10.249, -0.002, 11.61], [2.072, -0.005, 11.609], [10.223, -4.064, 11.612], [10.256, 4.067, 11.604], [6.184, 4.069, 11.611], [6.156, -4.061, 11.614], [9.934, -2.032, 11.367], [9.942, 6.1, 11.367], [12.287, -0.281, 11.374], [4.127, -0.255, 11.43], [12.283, -3.818, 11.445], [4.13, -3.788, 11.358], [5.965, 2.036, 11.262], [14.104, 2.034, 11.311], [8.139, 2.034, 9.743], [8.139, -6.105, 9.743], [4.013, 2.034, 9.701], [12.169, 2.034, 9.701], [6.409, 4.384, 9.592], [6.409, -3.755, 9.592], [14.565, -0.316, 9.592], [6.409, -0.316, 9.592], [1.866, 0.301, 9.585], [10.022, 0.301, 9.585], [10.022, -4.372, 9.586], [10.022, 3.768, 9.586], [12.403, -2.035, 9.549], [4.247, -2.035, 9.549], [8.297, -2.035, 9.475], [8.297, 6.104, 9.475], [10.555, -2.035, 7.832], [2.399, -2.035, 7.832], [4.136, 3.692, 7.738], [12.292, 3.692, 7.738], [4.136, 0.376, 7.739], [12.293, 0.376, 7.739], [6.572, 2.034, 7.79], [6.572, -6.105, 7.79], [10.256, 0.021, 7.498], [2.1, 0.021, 7.498], [10.256, -4.092, 7.498], [10.256, 4.048, 7.498], [14.327, -0.013, 7.513], [6.171, -0.013, 7.513], [6.171, 4.082, 7.513], [6.171, -4.058, 7.513], [13.905, -2.035, 7.35], [5.749, -2.035, 7.35], [8.219, -0.373, 7.348], [8.219, 7.766, 7.348], [8.219, -3.698, 7.348], [8.219, 4.441, 7.348], [9.945, -6.105, 7.154], [9.945, 2.034, 7.154], [4.154, 2.034, 5.717], [12.31, 2.034, 5.717], [7.92, 2.034, 5.688], [7.92, -6.105, 5.688], [10.437, -3.724, 5.5], [10.437, 4.416, 5.5], [10.438, -0.348, 5.5], [2.281, -0.348, 5.5], [6.045, 0.331, 5.519], [14.201, 0.331, 5.519], [6.045, 3.737, 5.519], [6.045, -4.402, 5.519], [8.526, -2.035, 5.574], [8.526, 6.104, 5.574], [12.217, -2.036, 5.59], [4.061, -2.036, 5.59], [28.924, -2.624, 18.775], [26.119, 1.029, 18.623], [26.464, -2.017, 17.944], [26.912, -4.689, 18.739], [23.626, 1.946, 17.77], [24.128, -0.95, 18.625], [24.387, -3.905, 18.593], [24.864, -6.714, 18.835], [21.257, 2.638, 18.853], [21.651, -0.081, 18.711], [21.968, -2.805, 18.645], [22.621, -6.042, 17.837], [30.95, -0.57, 18.754], [19.13, 0.596, 18.698], [19.503, -1.969, 17.736], [28.439, 3.451, 17.796], [28.514, -0.026, 17.801], [25.305, 6.663, 18.867], [25.918, 3.869, 18.732], [23.29, 4.611, 18.684], [29.466, -1.053, 21.049], [26.706, 2.435, 21.062], [27.014, -0.378, 20.922], [27.426, -3.165, 21.058], [24.204, 3.243, 20.975], [24.583, 0.49, 20.964], [24.981, -2.363, 21.007], [25.366, -5.155, 21.05], [21.766, 4.197, 21.071], [22.143, 1.305, 21.11], [22.54, -1.489, 21.013], [22.89, -4.383, 20.938], [23.188, -7.133, 21.083], [19.663, 2.093, 21.104], [20.026, -0.861, 20.965], [20.436, -3.71, 20.828], [28.972, 1.662, 19.913], [17.588, 0.122, 21.085], [26.202, 5.319, 21.103], [23.75, 6.174, 21.098], [29.995, 0.418, 23.436], [27.14, 4.081, 23.436], [27.548, 1.232, 23.436], [27.956, -1.616, 23.436], [24.693, 4.895, 23.436], [25.101, 2.046, 23.436], [25.509, -0.802, 23.436], [25.917, -3.651, 23.436], [22.246, 5.709, 23.436], [22.654, 2.86, 23.436], [23.062, 0.012, 23.436], [23.47, -2.837, 23.436], [23.878, -5.686, 23.436], [20.207, 3.674, 23.436], [20.615, 0.825, 23.436], [21.023, -2.023, 23.436], [21.431, -4.872, 23.436], [18.168, 1.639, 23.436], [18.576, -1.209, 23.436], [16.129, -0.396, 23.436], [28.907, -2.837, 25.739], [26.053, 0.825, 25.739], [26.46, -2.023, 25.739], [26.868, -4.872, 25.739], [23.606, 1.639, 25.739], [24.014, -1.21, 25.739], [24.421, -4.058, 25.739], [24.829, -6.907, 25.739], [21.159, 2.453, 25.739], [21.567, -0.396, 25.739], [21.974, -3.244, 25.739], [22.382, -6.093, 25.739], [30.946, -0.802, 25.739], [19.12, 0.418, 25.739], [19.528, -2.43, 25.739], [28.092, 2.86, 25.739], [28.5, 0.011, 25.739], [25.237, 6.523, 25.739], [25.645, 3.674, 25.739], [23.198, 4.488, 25.739]]}, "notes_on_the_results": {"warnings": ["By PET-MAD's energies of known phases, these two would react, by 0.11 eV an atom. This is their contact before any new phase has grown."]}, "run_times": ["search of a film's placings with PET-MAD (200 atoms): 231 s on 16 vCPUs (AMD EPYC).", "r²SCAN+rVV10 relaxation of a slab, 5 runs (80 to 200 atoms): 56 to 1,545 s each on 16 vCPUs (Intel Xeon).", "r²SCAN+rVV10 levels of a slab (200 atoms): 183 s on 16 vCPUs (Intel Xeon)."]}